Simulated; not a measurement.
{"formula": "La3Ni2IrZn3", "space_group": "P-62m", "property": "electric field gradients and quadrupole couplings", "method": {"name": "r²SCAN", "program": "our DFT code", "known_error": "In our tests on 74 crystals, 83 quadrupole couplings of various elements lay typically 10% from the measured ones, and within 25% four times in five, though small ones can be far off."}, "notes": ["The gradients are for atoms at rest. Vzz is the tensor's principal value of largest size. A coupling is the size of eQVzz/h, for the isotope's tabulated quadrupole moment Q (Stone, IAEA, INDC(NDS)-0833, 2021). The gradients are calculated with harder PAW data than usual, which can change the gradients at elements other than Ir by about a tenth.", "Spin–orbit coupling is left out, which can move the gradients at and beside Ir. In our tests it moved some heavy elements' by next to nothing, and Bi's in Bi₂Se₃ by over half.", "The gradient at Ni and Ir is less sure than the known error says. In our repeats of gradients over 0.3 × 10²¹ V/m² that passed our other checks, our DFT code's and VASP's sizes differed by over a quarter at 17 of 48 sites of Ni and 12 of 44 of Ir, against 4% of all others."], "caution": "Some of these results are doubtful; see the notes after them.", "values": {"sites": {"La": {"Vzz_1e21_V_per_m2": 8.07, "asymmetry": 0.5, "isotope": "139La", "quadrupole_coupling_size_MHz": 40.2, "highest_NQR_line_MHz": 8.39}, "Ni": {"Vzz_1e21_V_per_m2": 5.44, "asymmetry": 0.0, "isotope": "61Ni", "quadrupole_coupling_size_MHz": 21.3, "highest_NQR_line_MHz": 10.7}, "Zn": {"Vzz_1e21_V_per_m2": 3.42, "asymmetry": 0.17, "isotope": "67Zn", "quadrupole_coupling_size_MHz": 10.1, "highest_NQR_line_MHz": 3.01}}}, "structure": {"cell": {"a": 7.249, "c": 4.001}, "sites": [["La", "3f", 0.4169, 0, 0], ["Ni", "2d", "1/3", "2/3", 0.5], ["Ir", "1a", 0, 0, 0], ["Zn", "3g", 0.7668, 0, 0.5]], "relaxed_in": "r²SCAN", "starting_structure": "a calculated one from the Open Quantum Materials Database"}, "ground_state": {"method": "r²SCAN", "program": "our DFT code", "energy_above_hull_meV_per_atom": 65, "magnetic_order": "none"}, "notes_on_the_results": {"notes": ["At Ir, a coarser mesh of k-points changes the gradient by 12%.", "By Löwdin's projections, Ir's d orbitals hold 8.44 electrons, and dxy + dx²−y² − (dxz + dyz)/2 − dz² is −0.04, with z along the axis of Vzz. These counts move charge from anions to cations, so they compare only between sites with like neighbours, and to about 0.03 electron. A positive imbalance makes Vzz more positive, but uneven p orbitals, which aren't counted, often outweigh it.", "At La, Ni and Zn, a coarser mesh of k-points may change the gradient by up to a quarter, or by 0.04 × 10²¹ V/m² where it is small."]}, "run_times": {"this_property": ["Our DFT code, r²SCAN single point with electric field gradients (9 atoms, 2,880 k-points, 800 eV cutoff): 1.9 min on 16 vCPUs (AMD EPYC).", "Our DFT code, r²SCAN single point with electric field gradients (9 atoms, 1,296 k-points, 800 eV cutoff): 3.7 min on 4 vCPUs (AMD EPYC).", "Our DFT code, r²SCAN single point (9 atoms, 588 k-points): 35 s on 4 vCPUs (AMD EPYC).", "Together these used 48 vCPU-minutes."]}}